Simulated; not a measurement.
{"formula": "LuIrH3", "space_group": "Cmcm", "property": "electric field gradients and quadrupole couplings", "method": {"name": "r²SCAN", "program": "dft", "known_error": "These runs use's own PAW data, which differ from the ground state's."}, "notes": ["The gradients are for atoms at rest. Vzz is the tensor's principal value of largest size. A coupling is the size of eQVzz/h, for the isotope's tabulated quadrupole moment Q (Stone, IAEA, INDC(NDS)-0833, 2021). A site's number counts its element's sites in the structure's order.", "Spin–orbit coupling is left out, which can move the gradients at and beside Lu and Ir. In our tests it moved some heavy elements' by next to nothing, and Bi's in Bi₂Se₃ by over half.", "Our tests had no ²H."], "caution": "Some of these results are doubtful; see the notes after them.", "structure": {"cell": {"a": 3.786, "b": 11.087, "c": 4.558}, "sites": [["Lu", "4c", 0, 0.125, 0.25], ["Ir", "4c", 0, 0.4154, 0.25], ["H", "4c", 0, 0.9141, 0.25], ["H", "8f", 0, 0.31, 0.5071]], "relaxed_in": "r²SCAN", "starting_structure": "a calculated one from the Alexandria database"}, "values": {"sites": {"Lu": {"Vzz_1e21_V_per_m2": 7.45, "asymmetry": 0.62, "isotope": "175Lu", "quadrupole_coupling_size_MHz": 628, "highest_NQR_line_MHz": 129}, "Ir": {"Vzz_1e21_V_per_m2": 21.3, "asymmetry": 0.04, "Vzz_axis": "along a", "isotope": "191Ir", "quadrupole_coupling_size_MHz": 420, "highest_NQR_line_MHz": 210}, "H1": {"Vzz_1e21_V_per_m2": -0.24, "asymmetry": 0.43, "isotope": "2H", "quadrupole_coupling_size_MHz": 0.017, "highest_NQR_line_MHz": 0.014}, "H2": {"Vzz_1e21_V_per_m2": 1.01, "asymmetry": 0.01, "isotope": "2H", "quadrupole_coupling_size_MHz": 0.07, "highest_NQR_line_MHz": 0.053}}}, "ground_state": {"method": "r²SCAN", "program": "dft", "energy_above_hull_meV_per_atom": 0, "magnetic_order": "none"}, "notes_on_the_results": {"notes": ["By Löwdin's projections in the DFT code, Ir's d orbitals hold 8.03 electrons, and dxy + dx²−y² − (dxz + dyz)/2 − dz² is −0.16, with z along the axis of Vzz. These counts move charge from anions to cations, so they compare only between sites with like neighbours, and to about 0.03 electron. A positive imbalance makes Vzz more positive, but uneven p orbitals, which aren't counted, often outweigh it.", "The gradient at Ir is less sure than the known error says.", "At Lu, H1 and H2, a coarser mesh of k-points may change the gradient by up to a quarter, or by 0.04 × 10²¹ V/m² where it is small."]}, "run_times": {"this_property": ["r²SCAN single point with electric field gradients (10 atoms, 4,320 k-points): 82 s on 4 vCPUs (Intel Xeon).", "r²SCAN single point with electric field gradients on a coarser k-mesh as a check (10 atoms, 1,920 k-points): 32 s on 4 vCPUs (Intel Xeon).", "r²SCAN single point (10 atoms, 900 k-points): 29 s on 4 vCPUs (Intel Xeon).", "Together these used 9.5 vCPU-minutes."]}}